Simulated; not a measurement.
{"formula": "AuAs", "space_group": "P4_2/mmc", "property": "band gap", "method": {"name": "HSE06, without phonons or spin–orbit coupling, but for the values that name the coupling", "program": "dft", "known_error": "In our tests HSE06 closed several narrow gaps, of up to 0.3 eV, and an optical one of 0.75 eV. A zero can also be false where the real crystal has a lower symmetry."}, "values": {"band_gap_eV": 0.0, "band_gap_with_spin_orbit_eV": 0.0}, "structure": {"cell": {"a": 3.997, "c": 6.07}, "sites": [["Au", "2c", 0, 0.5, 0], ["As", "2e", 0, 0, 0.25]], "relaxed_in": "r²SCAN", "starting_structure": "a calculated one from the Open Quantum Materials Database"}, "ground_state": {"method": "r²SCAN", "program": "dft", "energy_above_hull_meV_per_atom": 8, "band_gap_eV": 0.0, "band_gap_with_spin_orbit_eV": 0.0, "magnetic_order": "none"}, "notes_on_the_results": {"notes": ["When HSE06 is made self-consistent with spin–orbit coupling, there is still no gap."]}, "run_times": {"this_property": ["HSE06 single point with band energies (4 atoms, 245 k-points, bands at 2 k-points): 12 s on 16 vCPUs (AMD EPYC).", "r²SCAN+SOC single point with band energies (4 atoms, 294 k-points, with a search for the band edges over many further k-points): 7 s on 16 vCPUs (AMD EPYC).", "HSE06+SOC single point with band energies (4 atoms, 245 k-points, bands at 1 k-point): 85 s on 16 vCPUs (AMD EPYC).", "Together these used 28 vCPU-minutes."]}}